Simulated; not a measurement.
{"formula": "RbNaSnO3", "space_group": "C2/c", "property": "refractive index and optical absorption", "method": {"name": "r²SCAN by independent particles, moved to HSE06's gap, without excitons, local fields, phonons or spin–orbit coupling", "program": "dft", "known_error": "In our tests on 54 crystals with direct gaps over 1.2 eV, it missed the refractive index measured below the gap by 3% on average, while Abbe numbers were about a quarter too high, and absorption near the edge was often only half the measured."}, "notes": ["The onsets share the error of HSE06's gap. In our tests on 31 oxides and halides of Zn, Cd, Ga, In, Ge, Sn or Sb, HSE06's gap was nearly always narrower than the measured one, by 0.55 eV on average.", "The remaining notes are on the crystal's structure and ground state.", "The gap in r²SCAN is typically 20 to 30% too narrow, by our tests."], "structure": {"cell": {"a": 5.954, "b": 11.531, "c": 5.732, "beta": 97.31}, "sites": [["Rb", "4e", 0, 0.2361, 0.25], ["Na", "4e", 0, 0.9215, 0.25], ["Sn", "4e", 0, 0.5571, 0.25], ["O", "4e", 0, 0.7246, 0.25], ["O", "8f", 0.2204, 0.4751, 0.4971]], "relaxed_in": "r²SCAN", "starting_structure": "a calculated one, made by putting other elements into a structure from the Materials Project or the Crystallography Open Database and relaxing it with the learned potential PET-OMat"}, "values": {"refractive_index_at_long_wavelengths": 1.73, "electronic_permittivity": 2.99, "refractive_index_at_589_nm": 1.76, "refractive_index_at_589_nm_by_polarisation": {"along a": 1.73, "along b": 1.77, "perpendicular to the ab plane": 1.78}, "birefringence_at_long_wavelengths": 0.044, "birefringence_at_589_nm": 0.049, "abbe_number": 31, "onset_of_direct_absorption_at_1_per_μm_eV": 3.91, "onset_above_band_gap_eV": 0.16, "onset_of_direct_absorption_at_10_per_μm_eV": 4.9, "direct_absorption_at_589_nm_per_μm": 0, "efficiency_of_an_ideal_solar_cell_0.5_μm_thick_by_direct_absorption_percent": 0.2}, "ground_state": {"method": "r²SCAN", "program": "dft", "energy_above_hull_meV_per_atom": 37, "magnetic_order": "none"}, "notes_on_the_results": {"notes": ["Every transition is moved up by 1.05 eV, which makes the least direct gap 3.76 eV, as in HSE06. That is also its band gap.", "The transition across r²SCAN's least direct gap, at Γ, is weak: its Kane energy 2|p|²/m is 0.67 eV, as a mean over polarisations. That is summed over the 2 transitions within about 0.03 eV of the lowest. The first transition at that point whose mean Kane energy is 1 eV or more lies 0.81 eV higher.", "Some polarisation reaches 1 per μm at 3.78 eV, and at 4.37 eV all of them do, a spread of 0.59 eV. The first polarisation lies at 3° from c and the last along b, 90° apart.", "Up to 11 eV, the mean ε₂, smoothed by 0.1 eV, has peaks of 1.7 at 6.1 eV and 2.6 at 9.1 eV."]}, "run_times": {"this_property": ["HSE06 single point with band energies (12 atoms, 45 k-points, bands at 6 k-points): 12 s on 16 vCPUs (AMD EPYC).", "r²SCAN single point with independent-particle optics (12 atoms, 90 k-points, 91 bands, k·p interpolation between the k-points): 57 s on 4 vCPUs (Intel Xeon).", "r²SCAN single point with independent-particle optics (12 atoms, 90 k-points, 1 k-point for the optics, 21 empty bands): 19 s on 4 vCPUs (Intel Xeon).", "Together these used 8.3 vCPU-minutes."]}}